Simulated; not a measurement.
{"formula": "C14H14N8NiO2", "space_group": "P2_1/c", "property": "one free layer's structure and bands, and the energy to peel it off the crystal", "method": {"name": "r²SCAN+rVV10, with HSE06 for the gap that is marked so", "program": "dft", "known_error": "Layers with moments or a Hubbard U are all but untested against measurement, and in our tests of r²SCAN+rVV10 on others its exfoliation energies lay within the wide scatter of measurements for three crystals and 35% under the one measurement for a fourth, the gaps of 11 monolayers were on average a fifth narrower than tunnelling spectra give on a substrate (which itself narrows them), and the ionisation energies of three dichalcogenides were within 0.15 eV of the usual values on a substrate, so that with the narrow gaps their affinities came out 0.4 to 0.6 eV too large, while wide-gap BN's ionisation energy was 1.5 eV too small. Those tests were all without HSE06."}, "notes": ["The layer's values leave out spin–orbit coupling.", "The free layer keeps the order of spins that it has within the crystal, and no other was tried.", "The shortest contact between the crystal's layers is O–H.", "The layer was relaxed with about 14 Å of vacuum between its images, keeping its symmetry, and wasn't tested for distortions or unstable vibrations. Its cell is converged to about 0.3% by its stress, with any steps made between relaxations in fixed cells.", "The space group and the ground state are the bulk crystal's, as are the sizes of the errors in the later notes, though their warnings about the method hold for the layer too.", "The remaining notes are on the crystal's structure and ground state.", "r²SCAN makes azides too stable beside N₂. So an azide can seem stable though the real one would release energy by giving off N₂.", "Without a U, the gap in r²SCAN+rVV10 of a compound with moments on an open d shell can be several times too narrow.", "r²SCAN+rVV10 can choose the wrong magnetic order, or give one to a crystal that really has none."], "caution": "Some of these results are doubtful; see the notes after them.", "structure": {"free_layer": {"layer_group_in_its_standard_setting": "p2_1/b11", "cell": {"a": 7.665, "b": 8.267, "gamma": 90.0}, "columns": ["element", "x", "y", "height_Å", "moment_within_its_sphere_μB"], "atoms": [["Ni", 0.0, 0.5, 0.0, 1.58], ["Ni", 0.5, 0.0, 0.0, 1.58], ["C", 0.1921, 0.007, -4.598, 0.0], ["C", 0.6921, 0.493, -4.598, 0.0], ["C", 0.1471, 0.8306, -4.459, 0.0], ["C", 0.6471, 0.6694, -4.459, 0.0], ["C", 0.137, 0.2884, -3.781, 0.0], ["C", 0.637, 0.2116, -3.781, 0.0], ["C", 0.1205, 0.1222, -3.577, 0.0], ["C", 0.6205, 0.3778, -3.577, 0.0], ["C", 0.0844, 0.393, -2.783, 0.0], ["C", 0.5844, 0.107, -2.783, 0.0], ["C", 0.0424, 0.0696, -2.4, 0.0], ["C", 0.5424, 0.4304, -2.4, 0.0], ["C", 0.4933, 0.317, -1.45, 0.0], ["C", 0.9933, 0.183, -1.45, 0.0], ["C", 0.0067, 0.817, 1.45, 0.0], ["C", 0.5067, 0.683, 1.45, 0.0], ["C", 0.4576, 0.5696, 2.4, 0.0], ["C", 0.9576, 0.9304, 2.4, 0.0], ["C", 0.4156, 0.893, 2.783, 0.0], ["C", 0.9156, 0.607, 2.783, 0.0], ["C", 0.3795, 0.6222, 3.577, 0.0], ["C", 0.8795, 0.8778, 3.577, 0.0], ["C", 0.363, 0.7884, 3.781, 0.0], ["C", 0.863, 0.7116, 3.781, 0.0], ["C", 0.3529, 0.3306, 4.459, 0.0], ["C", 0.8529, 0.1694, 4.459, 0.0], ["C", 0.3079, 0.507, 4.598, 0.0], ["C", 0.8079, 0.993, 4.598, 0.0], ["O", 0.2876, 0.0564, -5.475, 0.0], ["O", 0.7876, 0.4436, -5.475, 0.0], ["O", 0.2124, 0.5564, 5.475, 0.0], ["O", 0.7124, 0.9436, 5.475, 0.0], ["N", 0.0183, 0.3416, -1.614, 0.04], ["N", 0.5183, 0.1584, -1.614, 0.04], ["N", 0.369, 0.8368, -1.28, 0.03], ["N", 0.869, 0.6632, -1.28, 0.03], ["N", 0.2972, 0.7188, -0.915, 0.0], ["N", 0.7972, 0.7812, -0.915, 0.0], ["N", 0.2353, 0.5963, -0.571, 0.04], ["N", 0.7353, 0.9037, -0.571, 0.04], ["N", 0.2647, 0.0963, 0.571, 0.04], ["N", 0.7647, 0.4037, 0.571, 0.04], ["N", 0.2028, 0.2188, 0.915, 0.0], ["N", 0.7028, 0.2812, 0.915, 0.0], ["N", 0.131, 0.3368, 1.28, 0.03], ["N", 0.631, 0.1632, 1.28, 0.03], ["N", 0.4817, 0.8416, 1.614, 0.04], ["N", 0.9817, 0.6584, 1.614, 0.04], ["H", 0.1935, 0.7651, -5.332, 0.0], ["H", 0.6935, 0.7349, -5.332, 0.0], ["H", 0.1918, 0.3332, -4.707, 0.0], ["H", 0.6918, 0.1668, -4.707, 0.0], ["H", 0.0071, 0.8121, -4.335, 0.0], ["H", 0.5071, 0.6879, -4.335, 0.0], ["H", 0.2103, 0.7842, -3.555, 0.0], ["H", 0.7103, 0.7158, -3.555, 0.0], ["H", 0.0959, 0.5229, -2.89, 0.0], ["H", 0.5959, 0.9771, -2.89, 0.0], ["H", 0.0238, 0.9424, -2.192, 0.0], ["H", 0.5238, 0.5576, -2.192, 0.0], ["H", 0.4338, 0.3554, -0.523, 0.0], ["H", 0.9338, 0.1446, -0.523, 0.0], ["H", 0.0662, 0.8554, 0.523, 0.0], ["H", 0.5662, 0.6446, 0.523, 0.0], ["H", 0.4762, 0.4424, 2.192, 0.0], ["H", 0.9762, 0.0576, 2.192, 0.0], ["H", 0.4041, 0.0229, 2.89, 0.0], ["H", 0.9041, 0.4771, 2.89, 0.0], ["H", 0.2897, 0.2842, 3.555, 0.0], ["H", 0.7897, 0.2158, 3.555, 0.0], ["H", 0.4929, 0.3121, 4.335, 0.0], ["H", 0.9929, 0.1879, 4.335, 0.0], ["H", 0.3082, 0.8332, 4.707, 0.0], ["H", 0.8082, 0.6668, 4.707, 0.0], ["H", 0.3065, 0.2651, 5.332, 0.0], ["H", 0.8065, 0.2349, 5.332, 0.0]], "relaxed_in": "r²SCAN+rVV10"}, "bulk_crystal": {"cell": {"a": 11.571, "b": 8.268, "c": 7.712, "beta": 93.9}, "sites": [["Ni", "2a", 0, 0, 0], ["C", "4e", 0.1226, 0.181, 0.5219], ["C", "4e", 0.203, 0.0642, 0.4844], ["C", "4e", 0.2409, 0.115, 0.9366], ["C", "4e", 0.3059, 0.1113, 0.4163], ["C", "4e", 0.326, 0.2234, 0.8957], ["C", "4e", 0.3715, 0.685, 0.904], ["C", "4e", 0.3921, 0.5108, 0.8628], ["O", "4e", 0.4752, 0.0322, 0.2851], ["N", "4e", 0.0507, 0.5985, 0.2729], ["N", "4e", 0.079, 0.7213, 0.2133], ["N", "4e", 0.1099, 0.6606, 0.6444], ["N", "4e", 0.1391, 0.1614, 0.9947], ["H", "4e", 0.0417, 0.1461, 0.5736], ["H", "4e", 0.1832, 0.5618, 1.0047], ["H", "4e", 0.2522, -0.014, 0.9211], ["H", "4e", 0.291, 0.7235, 0.833], ["H", "4e", 0.3599, 0.7011, 0.0423], ["H", "4e", 0.4055, 0.1796, 0.8457], ["H", "4e", 0.4431, 0.7412, 0.3651]], "relaxed_in": "r²SCAN+rVV10", "starting_structure": "a measured one from the Crystallography Open Database"}}, "values": {"exfoliation_energy_meV_per_Å2": 20.9, "exfoliation_energy_meV_per_atom": 17, "layer_band_gap_eV": 1.99, "layer_gap_is_direct": true, "layer_valence_top_at": "Γ", "layer_conduction_bottom_at": "Γ", "layer_band_gap_hse06_eV": 3.03, "layer_ionisation_energy_eV": 6.01, "layer_electron_affinity_eV": 4.02, "layer_magnetic_order": "ferromagnetic", "layer_net_moment_μB_per_formula_unit": 2.0, "layer_thickness_between_outermost_nuclei_Å": 10.95, "layer_strain_when_freed_percent": {"least": -0.6, "greatest": 0.0}, "layer_spacing_in_the_crystal_Å": 11.54, "shortest_contact_between_layers_Å": 2.32}, "ground_state": {"method": "r²SCAN+rVV10", "program": "dft", "energy_above_hull_meV_per_atom": 283, "magnetic_order": "ferromagnetic", "kind_of_order_is_decided_in_this_method": false}, "notes_on_the_results": {"notes": ["Where the edges lie is less sure than the gap, since other valleys may come close.", "In HSE06, by the DFT code, at the same positions and without spin–orbit coupling, the layer's gap is 3.03 eV. The crystal's gap in HSE06 is 2.89 eV.", "The remaining notes are on the crystal's structure and ground state.", "The magnetic order is undecided, since the lowest states are too close to rank with confidence."]}, "run_times": {"this_property": ["r²SCAN+rVV10 single point, 13 runs (78 atoms, spin-polarised): from 15 s to 27 s (both of those: 3×3×3 k-mesh) on 16 vCPUs (AMD EPYC), summing to 4.6 min.", "r²SCAN+rVV10 relaxation in a fixed cell, 7 runs (78 atoms, spin-polarised): from 43 s (3×3×3 k-mesh, 9 steps) to 84 s (9 k-points, cell with vacuum, 15 steps) on 16 vCPUs (AMD EPYC), summing to 7.3 min.", "r²SCAN+rVV10 single point with band energies, 2 runs (78 atoms, 9 k-points, spin-polarised, cell with vacuum): 37 s (bands at 10 k-points) and 73 s (bands at 39 k-points) on 16 vCPUs (AMD EPYC).", "HSE06 single point with band energies (78 atoms, 4 k-points, bands at 1 k-point, spin-polarised, cell with vacuum): 92 s on 32 vCPUs (AMD EPYC).", "HSE06 single point (78 atoms, 12 k-points, spin-polarised): 50 s on 32 vCPUs (AMD EPYC).", "Together these used 4.9 vCPU-hours."]}}